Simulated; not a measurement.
{"formula": "BaFeAl3", "space_group": "Pm-3m", "property": "magnetic ordering temperature, exchange couplings and magnons", "method": {"name": "r²SCAN linear response, with a classical Monte Carlo", "program": "The DFT code and UppASD 6.0.2"}, "notes": ["The spins are turned slightly, with all the electrons free to relax, and the energy is mapped on E = −Σ J e·e over pairs of unit vectors, so a positive J favours parallel spins.", "The Curie–Weiss temperature is much rougher than an ordering temperature, and can have the wrong sign where couplings compete.", "A coupling's neighbours are the number of such pairs that an atom of its first site has, on average.", "The remaining notes are on the crystal's structure and ground state.", "r²SCAN puts the magnetic metals Cr, Fe and Co too low in energy beside many of their compounds, so one that has been made can seem unstable, most of all where that element is among its competing phases.", "r²SCAN can give a metal moments that are too large, or that the real one lacks, and can choose the wrong order."], "caution": "Some of these results are doubtful; see the notes after them.", "values": {"neel_temperature_K": 388, "mean_field_temperature_K": 540, "curie_weiss_temperature_K": -215, "model_keeps_the_order": true, "magnon_bandwidth_meV": 249, "fastest_magnon_speed_km_per_s": 66, "mean_spins_with_what_they_induce_μB": {"Fe": 1.26}, "chief_couplings": [{"pair": "Fe–Fe", "distance_Å": 4.73, "neighbours": 6, "spins": "opposed", "J_meV": -18.5}, {"pair": "Fe–Fe", "distance_Å": 6.68, "neighbours": 12, "spins": "parallel", "J_meV": 3.9}, {"pair": "Fe–Fe", "distance_Å": 10.57, "neighbours": 24, "spins": "opposed", "J_meV": 0.48}, {"pair": "Fe–Fe", "distance_Å": 13.37, "neighbours": 12, "spins": "parallel", "J_meV": -1.0}, {"pair": "Fe–Fe", "distance_Å": 18.91, "neighbours": 6, "spins": "parallel", "J_meV": 1.2}]}, "structure": {"cell": {"a": 4.727}, "sites": [["Ba", "1a", 0, 0, 0], ["Fe", "1b", 0.5, 0.5, 0.5], ["Al", "3c", 0, 0.5, 0.5]], "relaxed_in": "r²SCAN", "starting_structure": "a calculated one from the Alexandria database"}, "ground_state": {"method": "r²SCAN", "program": "dft", "energy_above_hull_meV_per_atom": 108, "magnetic_order": "antiferromagnetic"}, "notes_on_the_results": {"notes": ["The state that began with all its spins parallel has moments of quite other sizes, and lies 43 meV per spin above this order in r²SCAN, which is far less than in the model. So its spins don't follow the model, and none of these values can be relied on.", "In this calculation it is a metal.", "All of one atom's couplings add up to: Fe +140 meV. In such a sum each counts as positive where it favours this order. The model fades them out between 12 and 24 Å, and each sum is of the faded ones, though the chief couplings are given whole. In the model, parallel spins lie 98 meV per spin above this order, with the structure held.", "In the model this order is stable against every small turn, so no spiral, canting or other order lies lower.", "The magnons are from linear spin-wave theory without anisotropy. The higher magnons would be broadened by the electrons' spin flips.", "The response is on a k-mesh of 432 points, with a smearing of 0.1 eV.", "A metal's distant couplings converge slowly. In our test on 142 metals of up to 16 atoms, by the force theorem, a k-mesh 1.5 times as fine, with the couplings faded out by 36 Å, changed the mean-field temperature by a median 1%. It changed those stiffnesses and magnon speeds that we would give as values by a median 3%, and one in ten by over 14%, and it reversed the order's stability against small turns in 9 of the metals."]}, "run_times": {"this_property": ["r²SCAN single point (10 atoms, 4×4×4 k-mesh, spin-polarised, light settings): 8 s on 4 vCPUs (AMD EPYC).", "r²SCAN single point with exchange couplings (10 atoms, 432 k-points, spin-polarised): 12 min on 4 vCPUs (Intel Xeon).", "UppASD, classical Heisenberg Monte Carlo temperature scan with the model's ground state and spin waves (2 spins and 514 couplings per cell, supercells of some thousands of spins): 4.6 min on 2 vCPUs (AMD EPYC).", "Together these used 57 vCPU-minutes."]}}